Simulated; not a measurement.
{"material": "amorphous SiO₂/largely crystalline HfO₂ with an oxide layer of 75% Sr and 25% Ti", "family": "dipole layers between amorphous silica and largely crystalline hafnia", "design": {"dopant": "Ti", "codopant": "Sr", "share": 75}, "added_cations_1e14_per_cm2": {"Sr": 5.44, "Ti": 1.81}, "method": "Learned potentials made this structure. NEP89 quenched the two films, and PET-MAD relaxed them, and then, with every mass set to 25 u, melted the middle of the stack at 5000 K, held it at 3200 K for 4.5 ps, cooled it to 1400 K in 9 ps and then to 100 K, and relaxed it. r²SCAN at 500 eV (PAW, Γ point, dipole correction) then relaxed it for up to 12 steps, towards 0.12 eV/Å. Atoms tagged 0 stayed where the potentials put them, and those tagged 2 moved as one body. The undoped stacks' and crystalline oxides' values were calculated beforehand in the DFT code, with the same PAW files. A threshold shift is the vacuum step of a blank, which is the same stack with a layer of HfO₂, less this stack's.", "check_against_measurements": "This method missed its check: for six elements, differences between mean shifts were 0.32 V off, where 0.25 was allowed and predicting no change gives 0.44. That supports a large change's direction, and not its size. The other quantities are unchecked. Measured with Sr alone, in other stacks: the most negative of five caps of unknown dose (Kirsch et al., Applied Physics Letters, 2008), whose shifts were 0.25 to 0.6 V in size (Sivasubramani et al., VLSI Symposium 2007). Measured with Ti alone, in other stacks: about +0.25 V for 1 nm of its oxide (Maeng et al., Applied Physics Letters 96, 082905, 2010).", "limits": "There is no silicon channel, gate metal or fixed charge, and the layer was put at the interface by hand. The potentials have no explicit long-range electrostatics. PET-MAD's energies favour large dipoles more than r²SCAN's do, so it probably exaggerates differences between layers. The slab's free faces can set its gap. The melt's height is fixed by an assumed volume for each oxide, which the added thickness mostly repeats.", "note": "This is one small glass. Its step scatters from glass to glass by 0.6 to 1.2 V, depending on the layer, so only the mean of many is a prediction. A state's shares are as the DFT code divides it among the atoms, and another division would give other shares.", "zero_of_the_shifts": "The blank only adds HfO₂ to HfO₂, which should shift nothing, yet its vacuum step lies 0.26 ± 0.05 V from that of the stack with no layer, for an unknown cause. So the zero of these shifts is unsure by about that much, and those from the blank were mostly more negative than the measured ones.", "threshold_shift_of_all_cells_V": {"mean": -0.927, "standard_error": 0.08, "cells": 128, "mean_from_the_stack_with_no_layer": -0.662}, "r2SCAN": {"vacuum_step_hafnia_less_silica_eV": -0.025, "slab_gap_eV": 2.885, "highest_filled_state_shares": {"O": 0.94, "Si": 0.0, "Hf": 0.04, "Ti": 0.0, "Sr": 0.02}, "lowest_empty_state_shares": {"O": 0.2, "Si": 0.01, "Hf": 0.03, "Ti": 0.76, "Sr": 0.0}, "threshold_shift_V": -0.771, "largest_force_left_eV_per_angstrom": 0.116, "dopants": {"Sr": {"effective_coordination_number": 4.53, "oxygen_bond_angstrom": 2.496, "share_of_its_oxygens_on_Si": 0.48, "share_of_its_oxygens_on_Hf": 0.43}, "Ti": {"effective_coordination_number": 4.78, "oxygen_bond_angstrom": 1.903, "share_of_its_oxygens_on_Si": 0.2, "share_of_its_oxygens_on_Hf": 0.6}}, "Si_O_Si_bridges": 46, "oxygens_on_one_Si": 5, "O_O_bonds": 0}, "structure_from_the_learned_potentials": {"cell_angstrom": [10.5, 10.5, 29.0], "elements": "O Si O O Si O O O Si O O O Si Si O O Si O O Si Si Si O O O O O O O Si Si O O Si O Si Si O Si O O O O O O O Si O O Si O Si O Si O Si O O O Si O O O Si O O Si Si O O O O O O Hf O O Hf O Hf O Hf O O Hf O O O O O O Hf O O Hf Hf O O Hf O Hf O O O O O O Hf Hf Hf O Hf O Hf Hf O Hf O O O O Hf O O O Hf Hf O O Hf O O O Hf O O Hf O O O Hf O O O Ti Ti O O Sr O Sr O O O Sr O O O Sr Sr O Sr", "tags": "111010011110011110000000011011011100110100001000111110100110100100001011222122221211212122112121111122112111112221121122112212211222121112221221111111111111111111", "positions_angstrom": [[2.009, 8.18, 9.652], [10.208, 9.354, 13.274], [5.933, 6.116, 9.213], [5.727, 4.44, 7.363], [3.061, 8.336, 10.911], [9.86, 3.636, 5.963], [4.069, 10.345, 7.702], [7.478, 7.698, 10.465], [0.813, 1.537, 11.993], [6.787, 3.814, 9.702], [9.503, 4.297, 14.694], [3.89, 1.062, 5.359], [5.192, 7.603, 6.147], [6.208, 0.838, 10.988], [0.748, 6.123, 10.508], [3.153, 5.848, 9.224], [1.69, 6.6, 9.272], [2.062, 2.992, 5.712], [9.553, 6.292, 6.121], [6.739, 4.906, 8.52], [4.602, 10.347, 6.156], [10.162, 10.208, 6.589], [0.714, 2.523, 7.899], [4.682, 3.587, 5.275], [3.867, 2.398, 7.618], [8.648, 9.781, 13.108], [2.404, 1.78, 12.24], [0.279, 1.008, 5.792], [8.97, 2.409, 9.247], [8.403, 8.561, 9.441], [3.622, 2.554, 5.998], [2.498, 7.314, 12.066], [4.907, 1.282, 11.929], [7.808, 8.828, 11.848], [6.201, 0.14, 6.324], [4.479, 6.776, 8.991], [0.98, 6.678, 12.025], [0.497, 1.488, 10.417], [4.22, 1.172, 8.644], [3.151, 1.236, 9.837], [7.399, 4.626, 5.387], [4.439, 8.884, 5.449], [8.222, 4.952, 7.834], [5.248, 6.187, 5.352], [5.65, 1.032, 9.446], [1.017, 6.368, 7.828], [5.783, 4.693, 5.77], [9.318, 7.638, 8.457], [0.825, 5.395, 12.983], [0.318, 4.087, 13.779], [3.201, 9.793, 11.564], [3.432, 0.89, 11.39], [0.548, 0.111, 12.685], [8.778, 4.847, 6.287], [6.525, 9.873, 11.563], [7.301, 9.563, 6.827], [8.658, 9.953, 6.048], [0.12, 2.704, 12.903], [0.011, 9.184, 14.835], [10.303, 7.266, 7.213], [7.428, 1.834, 11.279], [10.142, 0.188, 8.143], [4.367, 7.405, 7.518], [8.092, 3.106, 10.459], [7.586, 9.566, 8.429], [0.325, 8.695, 6.559], [10.347, 1.604, 8.91], [0.586, 2.57, 6.284], [3.652, 1.292, 16.134], [6.732, 8.081, 6.424], [9.035, 9.4, 10.69], [4.463, 7.826, 10.262], [8.788, 9.405, 21.71], [5.289, 6.682, 21.91], [1.79, 8.157, 23.296], [4.396, 8.319, 14.888], [3.531, 1.761, 23.719], [0.036, 0.32, 22.189], [5.282, 4.153, 21.713], [0.036, 5.569, 22.196], [0.108, 6.216, 16.292], [5.291, 8.156, 23.3], [3.562, 7.996, 19.898], [1.9, 2.331, 18.097], [7.037, 0.318, 22.197], [0.011, 8.075, 19.81], [7.035, 1.758, 23.724], [1.333, 4.791, 17.917], [0.039, 9.452, 23.663], [1.787, 6.682, 21.908], [5.266, 7.678, 18.116], [8.833, 3.995, 19.652], [1.786, 1.433, 21.904], [8.863, 0.203, 18.082], [8.783, 2.905, 23.3], [1.824, 9.084, 19.614], [3.538, 0.011, 19.973], [5.156, 5.427, 14.151], [6.908, 1.119, 18.012], [5.324, 5.14, 18.167], [1.783, 2.904, 23.297], [7.042, 9.452, 23.673], [5.267, 2.436, 17.94], [9.979, 2.61, 16.899], [3.538, 7.012, 23.719], [8.6, 4.202, 11.465], [3.365, 5.254, 19.991], [5.413, 3.738, 19.544], [0.199, 1.217, 18.332], [3.664, 6.507, 18.427], [0.035, 1.757, 23.721], [3.537, 5.569, 22.194], [8.788, 6.683, 21.909], [3.594, 1.204, 18.128], [1.842, 3.748, 19.621], [8.786, 1.435, 21.907], [10.483, 6.563, 18.386], [7.083, 8.011, 19.768], [3.541, 9.454, 23.671], [0.04, 7.01, 23.724], [10.451, 2.732, 19.699], [8.776, 9.209, 19.552], [5.294, 9.403, 21.714], [5.287, 1.431, 21.91], [7.099, 5.251, 20.044], [8.79, 8.156, 23.297], [7.036, 5.568, 22.198], [0.035, 5.327, 20.08], [8.806, 7.747, 17.965], [3.536, 0.319, 22.194], [7.026, 4.2, 23.674], [1.793, 9.404, 21.71], [1.708, 10.274, 17.954], [5.283, 2.906, 23.299], [7.007, 0.034, 19.992], [0.092, 0.066, 20.063], [5.305, 9.127, 19.613], [8.777, 4.155, 21.716], [7.041, 7.008, 23.725], [1.783, 4.153, 21.714], [7.041, 6.561, 18.261], [0.029, 4.2, 23.67], [3.532, 4.204, 23.671], [7.309, 2.725, 19.318], [5.074, 6.721, 15.365], [0.187, 4.318, 16.421], [8.86, 5.13, 18.002], [1.41, 3.846, 15.012], [2.036, 8.229, 15.807], [3.633, 2.741, 19.786], [5.248, 0.011, 14.967], [0.024, 7.876, 12.571], [3.571, 6.157, 16.379], [5.317, 10.336, 17.958], [6.674, 5.72, 11.891], [7.088, 1.15, 16.051], [1.834, 7.512, 18.131], [6.768, 6.692, 16.222], [8.759, 7.126, 15.013], [3.838, 3.729, 15.681], [7.489, 7.638, 12.944], [9.048, 1.478, 14.886]]}, "structure_after_r2SCAN": {"cell_angstrom": [10.5, 10.5, 29.0], "elements": "O Si O O Si O O O Si O O O Si Si O O Si O O Si Si Si O O O O O O O Si Si O O Si O Si Si O Si O O O O O O O Si O O Si O Si O Si O Si O O O Si O O O Si O O Si Si O O O O O O Hf O O Hf O Hf O Hf O O Hf O O O O O O Hf O O Hf Hf O O Hf O Hf O O O O O O Hf Hf Hf O Hf O Hf Hf O Hf O O O O Hf O O O Hf Hf O O Hf O O O Hf O O Hf O O O Hf O O O Ti Ti O O Sr O Sr O O O Sr O O O Sr Sr O Sr", "tags": "111010011110011110000000011011011100110100001000111110100110100100001011222122221211212122112121111122112111112221121122112212211222121112221221111111111111111111", "positions_angstrom": [[2.01, 8.148, 9.649], [10.206, 9.24, 13.186], [5.94, 6.125, 9.197], [5.727, 4.44, 7.363], [3.03, 8.29, 10.936], [9.86, 3.636, 5.963], [4.069, 10.345, 7.702], [7.482, 7.708, 10.444], [0.811, 1.394, 11.89], [6.794, 3.807, 9.69], [9.313, 4.037, 14.387], [3.89, 1.062, 5.359], [5.192, 7.603, 6.147], [6.208, 0.882, 10.968], [0.742, 6.034, 10.416], [3.172, 5.822, 9.195], [1.713, 6.569, 9.249], [2.062, 2.992, 5.712], [9.553, 6.292, 6.121], [6.739, 4.906, 8.52], [4.602, 10.347, 6.156], [10.162, 10.208, 6.589], [0.714, 2.523, 7.899], [4.682, 3.587, 5.275], [3.867, 2.398, 7.618], [8.661, 9.738, 13.057], [2.376, 1.71, 12.233], [0.279, 1.008, 5.792], [9.002, 2.419, 9.306], [8.411, 8.573, 9.433], [3.622, 2.554, 5.998], [2.393, 7.276, 12.059], [4.9, 1.297, 11.905], [7.775, 8.833, 11.817], [6.201, 0.14, 6.324], [4.479, 6.776, 8.991], [0.884, 6.599, 11.93], [0.594, 1.324, 10.31], [4.22, 1.172, 8.644], [3.166, 1.178, 9.841], [7.399, 4.626, 5.387], [4.439, 8.884, 5.449], [8.222, 4.952, 7.834], [5.248, 6.187, 5.352], [5.67, 1.086, 9.422], [1.017, 6.368, 7.828], [5.783, 4.693, 5.77], [9.318, 7.638, 8.457], [0.718, 5.311, 12.863], [0.153, 3.931, 13.496], [3.239, 9.742, 11.597], [3.435, 0.846, 11.397], [0.568, -0.025, 12.585], [8.778, 4.847, 6.287], [6.513, 9.917, 11.546], [7.301, 9.563, 6.827], [8.658, 9.953, 6.048], [-0.038, 2.597, 12.542], [0.072, 8.915, 14.69], [10.303, 7.266, 7.213], [7.421, 1.881, 11.317], [10.142, 0.188, 8.143], [4.367, 7.405, 7.518], [8.103, 3.142, 10.477], [7.586, 9.566, 8.429], [0.325, 8.695, 6.559], [10.347, 1.604, 8.91], [0.586, 2.57, 6.284], [3.618, 0.742, 15.612], [6.732, 8.081, 6.424], [9.0, 9.45, 10.658], [4.438, 7.785, 10.291], [8.769, 8.86, 21.21], [5.27, 6.137, 21.409], [1.771, 7.611, 22.795], [4.379, 7.76, 14.513], [3.512, 1.215, 23.219], [0.017, -0.225, 21.689], [5.263, 3.608, 21.213], [0.017, 5.024, 21.696], [0.099, 5.858, 15.894], [5.272, 7.61, 22.8], [3.553, 7.459, 19.441], [1.862, 1.814, 17.558], [7.018, -0.227, 21.696], [-0.019, 7.575, 19.356], [7.016, 1.213, 23.224], [1.274, 4.295, 17.466], [0.02, 8.906, 23.162], [1.768, 6.136, 21.407], [5.226, 7.147, 17.61], [8.826, 3.435, 19.165], [1.767, 0.887, 21.403], [8.814, -0.341, 17.601], [8.764, 2.36, 22.8], [1.812, 8.585, 19.129], [3.515, -0.522, 19.465], [5.088, 4.962, 13.714], [6.865, 0.598, 17.545], [5.303, 4.625, 17.724], [1.764, 2.359, 22.796], [7.023, 8.906, 23.172], [5.227, 1.903, 17.467], [9.869, 2.119, 16.428], [3.52, 6.467, 23.219], [8.603, 4.27, 11.443], [3.337, 4.692, 19.509], [5.366, 3.189, 19.06], [0.161, 0.673, 17.771], [3.63, 5.97, 17.989], [0.016, 1.212, 23.22], [3.518, 5.024, 21.694], [8.769, 6.137, 21.408], [3.551, 0.67, 17.603], [1.802, 3.187, 19.127], [8.767, 0.89, 21.407], [10.485, 6.086, 17.964], [7.035, 7.486, 19.296], [3.522, 8.909, 23.171], [0.021, 6.464, 23.223], [10.421, 2.174, 19.178], [8.738, 8.695, 19.071], [5.275, 8.858, 21.214], [5.268, 0.886, 21.41], [7.122, 4.721, 19.535], [8.771, 7.61, 22.797], [7.017, 5.022, 21.697], [-0.006, 4.785, 19.603], [8.758, 7.217, 17.512], [3.517, -0.227, 21.693], [7.008, 3.655, 23.174], [1.774, 8.858, 21.21], [1.707, 9.744, 17.442], [5.264, 2.361, 22.799], [6.97, -0.495, 19.5], [0.09, -0.45, 19.536], [5.267, 8.604, 19.115], [8.758, 3.61, 21.216], [7.022, 6.463, 23.225], [1.764, 3.608, 21.213], [6.975, 6.026, 17.823], [0.01, 3.655, 23.17], [3.513, 3.658, 23.171], [7.279, 2.203, 18.83], [5.036, 6.172, 15.018], [-0.031, 3.916, 16.11], [8.937, 4.555, 17.471], [1.233, 3.51, 14.648], [2.051, 7.719, 15.392], [3.585, 2.19, 19.284], [5.275, -0.571, 14.529], [-0.124, 7.785, 12.367], [3.515, 5.587, 15.955], [5.288, 9.796, 17.443], [6.606, 5.714, 11.853], [7.003, 0.676, 15.599], [1.827, 7.003, 17.704], [6.767, 6.112, 15.787], [8.748, 7.051, 14.915], [3.605, 3.168, 15.111], [7.329, 7.7, 12.919], [8.67, 1.55, 14.32]]}, "run_times": ["melt and quench of 2 cells with the learned potential PET-MAD, 64 runs (162 atoms): 2,042 to 5,028 s each on 4 vCPUs (AMD EPYC, Intel Xeon).", "r²SCAN relaxation, 128 runs (162 atoms): 118 to 1,230 s each on 16 vCPUs (AMD EPYC, Intel Xeon).", "HSE06 single point, 4 runs (162 atoms): 370 to 527 s each on 16 vCPUs (AMD EPYC)."]}